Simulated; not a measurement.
{"formula": "AgScS2", "space_group": "P-3m1", "property": "Seebeck coefficient against doping and temperature", "of": {"carriers": "holes"}, "method": {"name": "Boltzmann equation at a constant relaxation time, on r²SCAN's bands with spin–orbit coupling", "program": "The DFT code and BoltzTraP2 26.3.1", "known_error": "In our only tests with gaps over 1 eV in r²SCAN, on three oxides and TiCoSb, whose gaps reach 2.2 eV, it fell short of all 14 measured coefficients, typically by a third."}, "notes": ["Each mass is that of one parabolic band with as many holes and the same conductivity or Seebeck coefficient.", "The values without an axis are for grains of all orientations side by side.", "While one sign of carrier conducts, the coefficient depends on how the relaxation time changes with energy, and not on its length. The second set of values has scattering in proportion to the density of states, which in doped crystals missed measurements by more, nearly always falling short, and sometimes had the wrong sign.", "Doping only moves the Fermi level in the static crystal's bands, which is crude at 10²¹ per cm³. Phonon drag and polarons are left out, and whether the crystal can be so doped or so heated isn't calculated.", "The remaining notes are on the crystal's structure and ground state.", "r²SCAN puts Cu's and Ag's filled d levels too high, so such a compound's gap is typically 0.6 to 1.1 eV too narrow, and can close."], "caution": "Some of these results are doubtful; see the notes after them.", "values": {"net_doping_per_cm3": [1e+18, 1e+19, 1e+20, 1e+21], "seebeck_coefficient_microvolt_per_K": {"300 K": [533, 346, 211, 97], "600 K": [716, 518, 329, 157], "900 K": [766, 579, 383, 195]}, "seebeck_coefficient_with_scattering_by_density_of_states_microvolt_per_K": {"300 K": [398, 212, 66, 53], "600 K": [555, 359, 180, 88], "900 K": [638, 454, 265, 126]}, "seebeck_coefficient_by_axis_microvolt_per_K": {"a": {"300 K": [520, 332, 194, 93], "600 K": [701, 504, 316, 152], "900 K": [755, 571, 376, 191]}, "c": {"300 K": [566, 379, 246, 104], "600 K": [739, 541, 348, 164], "900 K": [782, 590, 393, 199]}}, "conductivity_over_relaxation_time_1e18_per_ohm_m_s": {"300 K": [0.054, 0.53, 5.2, 48], "600 K": [0.049, 0.49, 4.8, 46], "900 K": [0.047, 0.46, 4.6, 45]}, "conductivity_over_relaxation_time_by_axis_1e18_per_ohm_m_s": {"a": {"300 K": [0.057, 0.57, 5.2, 42], "600 K": [0.046, 0.46, 4.5, 40], "900 K": [0.042, 0.41, 4.1, 38]}, "c": {"300 K": [0.047, 0.47, 5.1, 60], "600 K": [0.055, 0.56, 5.6, 59], "900 K": [0.057, 0.57, 5.7, 57]}}, "undoped_seebeck_coefficient_microvolt_per_K": {"600 K": 154, "900 K": 146}, "undoped_seebeck_coefficient_with_scattering_by_density_of_states_microvolt_per_K": {"600 K": 68, "900 K": -59}, "undoped_seebeck_coefficient_by_axis_microvolt_per_K": {"a": {"600 K": 21, "900 K": 10}, "c": {"600 K": 440, "900 K": 427}}, "undoped_conductivity_over_relaxation_time_1e18_per_ohm_m_s": {"600 K": 5.3e-05, "900 K": 0.007}, "undoped_conductivity_over_relaxation_time_by_axis_1e18_per_ohm_m_s": {"a": {"600 K": 5.4e-05, "900 K": 0.007}, "c": {"600 K": 5e-05, "900 K": 0.0068}}, "undoped_carriers_of_each_sign_per_cm3": {"600 K": 590000000000000.0, "900 K": 8.4e+16}, "fermi_level_below_the_valence_band_top_eV": {"300 K": [-0.07, -0.01, 0.07, 0.18], "600 K": [-0.24, -0.12, 0.0, 0.16], "900 K": [-0.44, -0.27, -0.08, 0.12]}, "conductivity_mass_in_electron_masses": {"300 K": [0.53, 0.53, 0.54, 0.59], "600 K": [0.57, 0.58, 0.58, 0.61], "900 K": [0.61, 0.61, 0.61, 0.63]}, "seebeck_mass_in_electron_masses": {"300 K": [1.4, 1.5, 2.3, 3.5], "600 K": [2.8, 2.8, 3.0, 3.3], "900 K": [3.0, 3.0, 3.0, 3.1]}, "highest_power_factor_over_relaxation_time_1e10_W_per_m_K2_s": {"300 K": 48, "600 K": 110, "900 K": 170}, "doping_at_that_power_factor_per_cm3": {"300 K": 6e+20, "600 K": 1e+21, "900 K": 1e+21}, "seebeck_coefficient_at_that_power_factor_microvolt_per_K": {"300 K": 125, "600 K": 157, "900 K": 195}, "gap_of_these_bands_eV": 1.26}, "structure": {"cell": {"a": 3.718, "c": 6.434}, "sites": [["Ag", "1a", 0, 0, 0], ["Sc", "1b", 0, 0, 0.5], ["S", "2d", "1/3", "2/3", 0.2739]], "relaxed_in": "r²SCAN", "starting_structure": "a calculated one from the Open Quantum Materials Database"}, "ground_state": {"method": "r²SCAN", "program": "dft", "energy_above_hull_meV_per_atom": 0, "magnetic_order": "none"}, "notes_on_the_results": {"notes": ["The undoped crystal's own electrons and holes change the coefficient by 10 μV/K or more up to 10¹⁸ per cm³ at 900 K, and the second set's often at heavier doping and lower temperature too. Those values hang on the gap, and on giving electrons and holes the same relaxation time. r²SCAN usually makes a gap too narrow. HSE06 gives these bands a gap of 1.91 eV.", "The bands have a gap of 1.26 eV, against a gap of 1.28 eV without spin–orbit coupling.", "Within 0.3 eV of their top, the valence bands have maxima at A (one valley), at A (one valley, 0.03 eV lower) and at a point near k = (0.28, 0.01, 0.17) (one valley, 0.12 eV lower). Here k is in the reciprocal axes of the conventional cell. Valleys with a barrier of under 15 meV between them count as one. Where two bands cross, the interpolation can make the crossing look like a valley.", "The sums count the calculated bands' states within 1.2 eV of the band edges, with BoltzTraP2's limit on the Fermi function's argument (fd._FD_XMAX) set to 60. For the second set, our script finds the mean squared velocity at each energy in bins of 0.005 meV, on up to eight randomly shifted k-meshes.", "BoltzTraP2 interpolated the bands from 440 k-points that symmetry leaves distinct, and misses further points near the edges by about 2 meV. As a check, the sums were repeated with those further points in the interpolation, with other random shifts. That changes the given tables of Seebeck coefficients and conductivities by 2% or less, with a coefficient's size taken as at least 86 μV/K and at most 500.", "The undoped values hang on the gap, and the coefficient above all on the assumption that electrons and holes have the same relaxation time. At 900 K the two sets disagree even in its sign, so the bands alone don't settle it. At 600 and 900 K they hold only for a perfect crystal, since a real one's defects can outnumber so few carriers. At 300 K so few carriers cross the gap that they aren't given.", "The highest power factor is sought among the dopings of 10¹⁷ to 10²¹ per cm³ that give the coefficient the carriers' own sign, and leave the Fermi level within 0.5 eV of the gap. At 600 and 900 K it is still rising at one of those limits."]}, "run_times": {"this_property": ["r²SCAN+SOC single point with band energies (4 atoms, 144 k-points, bands at 69 k-points): 11 s on 4 vCPUs (AMD EPYC).", "r²SCAN+SOC single point with band energies, 2 runs (4 atoms, 144 k-points): 9 s (bands at 209 k-points) and 9 s (bands at 202 k-points) on 16 vCPUs (AMD EPYC).", "BoltzTraP2, band interpolation and Boltzmann transport, 2 runs (4 atoms, 5 bands): 13 s (480 irreducible k-points) and 15 s (440 irreducible k-points) on 4 vCPUs (AMD EPYC).", "BoltzTraP2, band interpolation and search for valleys (4 atoms, 5 bands, 440 irreducible k-points): 6 s on 4 vCPUs (AMD EPYC).", "Together these used 7.8 vCPU-minutes."]}}